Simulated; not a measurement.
{"formula": "YFe2O4", "space_group": "P-1", "property": "band gap", "method": {"name": "HSE06, without phonons or spin–orbit coupling", "program": "dft", "known_error": "In our tests on 44 magnetic insulators of 3d metals, HSE06 missed the measured gap, mostly an edge of absorption, by 0.7 eV on average, and was usually too wide."}, "notes": ["Whether the gap is direct is judged in the zone of the magnetic cell, which is twice as large as the crystal's primitive cell and folds its bands.", "The remaining notes are on the crystal's structure and ground state.", "r²SCAN+U can choose the wrong magnetic order, or give one to a crystal that really has none."], "caution": "The crystal's structure or ground state is in some doubt; see the notes after the results.", "structure": {"cell": {"a": 3.469, "b": 6.06, "c": 8.696, "alpha": 104.58, "beta": 89.83, "gamma": 90.34}, "sites": [["Y", "1a", 0, 0, 0], ["Y", "1e", 0.5, 0.5, 0], ["Fe", "2i", 0.0061, 0.2118, 0.6383], ["Fe", "2i", 0.5011, 0.71, 0.6431], ["O", "2i", 0.0004, 0.7122, 0.1302], ["O", "2i", 0.0132, 0.881, 0.6086], ["O", "2i", 0.4997, 0.7869, 0.8797], ["O", "2i", 0.4963, 0.6407, 0.3787]], "relaxed_in": "r²SCAN+U (U = 2.5 eV on Fe)", "starting_structure": "a calculated one from the Materials Project"}, "values": {"band_gap_eV": 1.85, "gap_type": "direct", "least_direct_gap_eV": 1.85, "sizes_of_the_largest_moments_within_atomic_spheres_μB": {"Fe": 3.91, "O": 0.2}}, "ground_state": {"method": "r²SCAN+U", "program": "dft", "energy_above_hull_meV_per_atom": 39, "band_gap_eV": 1.33, "magnetic_order": "antiferromagnetic"}, "notes_on_the_results": {"notes": ["The remaining notes are on the crystal's structure and ground state.", "The crystal's structure is within 0.1 Å of space group P2/m.", "The lowest calculated mixture of competing phases rests on the fitted energy of Fe, with which that metal's compounds are usually off by 0.1 eV for each of its atoms, and seldom by over 0.3. Alloys and other metal-rich compounds of Fe are left out in r²SCAN+U, and one of them might lower the mixture."]}, "run_times": {"this_property": ["HSE06 single point with band energies (28 atoms, 30 k-points, bands at 8 k-points, spin-polarised): 2.9 min on 16 vCPUs (AMD EPYC)."]}}